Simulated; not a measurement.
{"formula": "Co4InO8", "space_group": "Cm", "property": "Bader charges", "method": {"name": "r²SCAN+U (U = 2.3 eV on Co), with Bader's analysis of the density", "program": "our DFT code", "known_error": "In our tests on over 100 crystals, our DFT code's and VASP's mean charges of an element differed by 0.01 e in the median, and by about 0.3 e at most, in perchlorates, where our DFT code's match a calculation with all the electrons."}, "notes": ["Sites are numbered by element in the order of the structure's list, and are given only where an element's atoms differ by 0.05 e or more.", "A Bader charge is not an oxidation state: in a salt it's usually smaller, and in an alloy it also counts how the atoms share the space.", "Our own script averages the atoms' charges, and gives any maximum of the density on a bond between two like atoms of a non-metal or metalloid to those atoms.", "The remaining notes are on the crystal's structure and ground state.", "In our tests on oxides, the gap in r²SCAN with a U missed measured ones by 0.5 eV on average, and was about as often too wide as too narrow.", "r²SCAN+U can choose the wrong magnetic order, or give one to a crystal that really has none.", "With a U, an order of the d orbitals can distort a crystal far more than it really does."], "caution": "The crystal's structure or ground state is in some doubt; see the notes after the results.", "structure": {"cell": {"a": 9.99, "b": 5.781, "c": 5.764, "beta": 124.84}, "sites": [["Co", "2a", 0, 0, 0], ["Co", "2a", 0.0001, 0, 0.5153], ["Co", "4b", 0.2428, 0.2429, 0.0003], ["In", "2a", 0.6226, 0, 0.3848], ["O", "2a", 0.2255, 0, 0.7651], ["O", "2a", 0.228, 0, 0.2007], ["O", "2a", 0.7642, 0, 0.237], ["O", "2a", 0.7651, 0, 0.8079], ["O", "4b", 0.013, 0.2158, 0.7655], ["O", "4b", 0.4785, 0.284, 0.2362]], "relaxed_in": "r²SCAN+U (U = 2.3 eV on Co)", "starting_structure": "a calculated one, made by putting other elements into a structure from the Materials Project or the Crystallography Open Database and relaxing it with the learned potential PET-OMat"}, "values": {"mean_charges_e": {"Co": 1.54, "In": 1.96, "O": -1.01}, "charges_of_unlike_sites_e": {"Co1": 1.5, "Co2": 1.65, "Co3": 1.5, "O1": -0.9, "O2": -0.96, "O3": -1.1, "O4": -1.12, "O5": -0.91, "O6": -1.1}, "mean_basin_volumes_Å3": {"Co": 7.3, "In": 14.0, "O": 11.7}}, "ground_state": {"method": "r²SCAN+U", "program": "our DFT code", "energy_above_hull_meV_per_atom": 110, "magnetic_order": "ferromagnetic", "kind_of_order_is_decided_in_this_method": false}, "notes_on_the_results": {"notes": ["The remaining notes are on the crystal's structure and ground state.", "The crystal's structure is within 0.1 Å of space group F-43m.", "The crystal's relaxation began in space group F-43m with 13 atoms in the primitive cell, and didn't keep that symmetry.", "The magnetic order is undecided, since the lowest states are too close to rank with confidence.", "The gap depends on the order: in r²SCAN+U and on the same k-points, another state, with opposed spins and no net moment, has a gap that is 0.23 eV wider."]}, "run_times": {"this_property": ["Our DFT code, r²SCAN+U single point with Bader charges (13 atoms, 384 k-points, spin-polarised): 2.9 min on 16 vCPUs (Intel Xeon)."]}}